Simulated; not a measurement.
{"conductor": "IrAl (CsCl type)", "space_group": "Pm-3m (221)", "shape": "a free-standing wire along [111]", "atoms_in_the_bare_cut's_repeat": "Al27Ir27", "nominal_diameter_nm_at_r²SCAN's_lattice": 1.33, "series": ["The wires of IrAl (CsCl type) along [111]", "Conductors' bare wires of about 1.25 nm in diameter"], "about": "The ballistic conductance counts the channels that are open along the current, with the atoms at rest. It's the most that this perfect periodic structure could pass, with ideal contacts, and isn't a resistivity: a real line conducts far less once it's longer than a mean free path, and roughness can scatter its surface's states most.", "method": "Plane-wave PAW DFT in VASP, in r²SCAN, PBEsol, RPBE and PBEsol+SOC, at 450 eV, with the datasets Al and Ir, about 11 Å of vacuum and no dipole correction. The structure is r²SCAN's, and in PBEsol and RPBE it's scaled evenly to that method's own bulk volume, without being relaxed again. PBEsol+SOC adds spin–orbit coupling to PBEsol's converged potential, without further self-consistency. The self-consistent run, which gives the work function, has a Gaussian smearing of 0.06 eV, and k-points that span 60 Å or more. In its fixed potential we took the bands and their slopes at 39 k-points in r²SCAN, on a mesh that is 3 times as fine near the Fermi level. Our own script then continued each level linearly across its cell of that mesh, found the chemical potential at 300 K, and averaged the number of open channels over the electrons' energies. The bulk's values are calculated likewise, along the same direction. The nominal diameter and cross-section are those of a cylinder that holds the conductor's atoms at the bulk's mean volume for an atom. The excess energy is at 0 K, over as much of the bulk crystal as its atoms make. 1 fΩ m² is 10⁻¹⁵ Ω m², and one quantum is 77.5 µS.", "structure_found_by": "Of the round cuts of about this diameter through the crystal, we took the one that breaks the fewest bonds for its girth and keeps near the formula, by a count of bonds and not by DFT. It keeps r²SCAN's bulk lattice along its axis, in the shortest repeat. PBEsol relaxed all its atoms, both as cut and from a shaken start with no symmetry. The shaken one ended no lower, to within 14 meV, so r²SCAN then relaxed the other. Longer repeats and other packings weren't searched, so it needn't be the lowest form, and a real wire might reconstruct or break up. r²SCAN's relaxation has 0.1 eV of smearing, and k-points that span 40 Å or more. With those it also tried a start with parallel moments and one with mixed signs. The cell is 0.025 eV lower with moments, so it was relaxed again with them, and the other methods start from those. Each method's final run also started from larger moments, whose state is taken, with no further relaxation, if it's over 3 meV lower. Another magnetic order may be lower still.", "tests": "Our sums gave free electrons' exact conductance within 1% in one, two and three dimensions, but they can miscount at a node or a small gap, usually upwards, unless the mesh there is very fine. Several metals' bulk conductances are within about 1% of those that a second code, our DFT code, gave by another method, and CoSi's and CuAl2's within 3%. A finer mesh moved most tested bulks' by at most about 1%. In six wires, of Cu, Ru, Mo, NiAl, CoSi and NbAs, a cutoff of 600 eV, 5 Å more vacuum or denser k-points in the self-consistent run moved r²SCAN's conductance by at most 1.3%, its excess energy by 0.2% and its work function by 0.09 eV (2%). Two other settings matter more. ", "lab_check": "The conductance hasn't been checked against measurements. The work functions missed our check, on 24 clean faces of ten elements, in films of 1.5 nm or more, against Derry, Kern and Worth's recommended values (as arXiv:1902.07811 quotes them). On average r²SCAN's were 0.28 eV (5.9%) off, PBEsol's 0.20 eV (4.2%) and RPBE's 0.41 eV (8.7%), mostly too low, where our mark was 5%. Their changes between faces were 38 to 43% off, against a mark of 35%, though about 89% had the right sign.", "doubts": ["Some of these results are doubtful; see the notes after them."], "results": {"r²SCAN": {"ballistic_conductance_along": {"[111]": {"in_quanta_of_2e2_over_h": 6.96, "per_area_of_the_cross_section_per_fOhm_m2": 0.386, "the_bulk's_per_fOhm_m2": 0.308, "over_the_bulk's": 1.25, "quanta_with_the_chemical_potential_shifted_by_eV": {"-0.2": 6.57, "-0.1": 7.09, "+0.1": 5.95, "+0.2": 5.95}, "percent_in_the_up_spin": 55, "conductivity_over_the_bulk's_if_all_states_had_one_lifetime": 0.439}}, "density_of_states_at_the_chemical_potential_per_eV_and_atom_of_the_conductor": 0.517, "the_bulk's_density_of_states": 0.181, "work_function_eV": 5.01, "excess_energy_eV_per_atom": 0.626, "excess_energy_per_nominal_surface_J_m2": 2.49, "moments_in_the_atoms'_spheres_muB": {"least": 0.0, "most": 0.15, "sum": 1.05}}, "PBEsol": {"lengths_scaled_by": 0.9989, "ballistic_conductance_along": {"[111]": {"in_quanta_of_2e2_over_h": 7.19, "per_area_of_the_cross_section_per_fOhm_m2": 0.399, "the_bulk's_per_fOhm_m2": 0.325, "over_the_bulk's": 1.23, "quanta_with_the_chemical_potential_shifted_by_eV": {"-0.2": 7.01, "-0.1": 6.62, "+0.1": 5.45, "+0.2": 5.1}, "conductivity_over_the_bulk's_if_all_states_had_one_lifetime": 0.379}}, "density_of_states_at_the_chemical_potential_per_eV_and_atom_of_the_conductor": 0.65, "the_bulk's_density_of_states": 0.194, "work_function_eV": 5.01, "excess_energy_eV_per_atom": 0.637, "excess_energy_per_nominal_surface_J_m2": 2.54, "moments_in_the_atoms'_spheres_muB": "none"}, "RPBE": {"lengths_scaled_by": 1.0122, "ballistic_conductance_along": {"[111]": {"in_quanta_of_2e2_over_h": 7.07, "per_area_of_the_cross_section_per_fOhm_m2": 0.383, "the_bulk's_per_fOhm_m2": 0.325, "over_the_bulk's": 1.18, "quanta_with_the_chemical_potential_shifted_by_eV": {"-0.2": 6.86, "-0.1": 6.5, "+0.1": 5.35, "+0.2": 4.64}, "conductivity_over_the_bulk's_if_all_states_had_one_lifetime": 0.359}}, "density_of_states_at_the_chemical_potential_per_eV_and_atom_of_the_conductor": 0.659, "the_bulk's_density_of_states": 0.21, "work_function_eV": 4.81, "excess_energy_eV_per_atom": 0.528, "excess_energy_per_nominal_surface_J_m2": 2.05, "moments_in_the_atoms'_spheres_muB": "none"}, "PBEsol+SOC": {"lengths_scaled_by": 0.9989, "ballistic_conductance_along": {"[111]": {"in_quanta_of_2e2_over_h": 5.2, "per_area_of_the_cross_section_per_fOhm_m2": 0.289, "the_bulk's_per_fOhm_m2": 0.311, "over_the_bulk's": 0.93, "quanta_with_the_chemical_potential_shifted_by_eV": {"-0.2": 6.19, "-0.1": 5.88, "+0.1": 5.42, "+0.2": 4.25}, "conductivity_over_the_bulk's_if_all_states_had_one_lifetime": 0.287}}, "density_of_states_at_the_chemical_potential_per_eV_and_atom_of_the_conductor": 0.555, "the_bulk's_density_of_states": 0.198}}, "agreement_on_the_conductance_per_area": {"[111]": {"range_across_methods_as_percent_of_their_mean": 30, "it_is": "above the bulk's in some methods, and below it in others"}}, "inside_the_wire": {"about": "In r²SCAN. The shares of the conductance along [111] weigh each state by its projections on the atoms' spheres, which favour d orbitals.", "a_bond_joins_atoms_of_the_ideal_cut_within_A": 3.11, "percent_of_the_bulk's_bonds_lost": 19, "mean_change_in_a_bond's_length_percent": -0.8, "widest_distance_across_between_nuclei_A": 12.0, "percent_of_atoms_that_lost_a_bond": 56, "percent_of_the_conductance_on_those": 72}, "structure_in_r²SCAN": {"repeat_A": [[5.1858, 0.0, 0.0]], "currents'_directions": {"[111]": [1.0, 0.0, 0.0]}, "atoms_A": [["Ir", 0.0, 5.825, 8.703], ["Al", 2.593, 5.825, 8.702], ["Ir", 1.728, 4.625, 10.782], ["Al", 4.321, 4.624, 10.783], ["Ir", 3.458, 7.025, 10.782], ["Al", 0.865, 7.026, 10.783], ["Ir", 3.458, 3.424, 8.703], ["Al", 0.865, 3.381, 8.679], ["Ir", 1.728, 8.226, 8.703], ["Al", 4.321, 8.268, 8.679], ["Ir", 1.742, 4.645, 6.658], ["Al", 4.345, 4.605, 6.603], ["Al", 0.841, 7.045, 6.603], ["Ir", 3.443, 7.004, 6.658], ["Ir", 0.0, 5.825, 12.861], ["Al", 2.593, 5.825, 12.911], ["Ir", -0.015, 2.264, 10.783], ["Al", 2.568, 2.195, 10.776], ["Ir", 0.015, 9.386, 10.783], ["Al", 2.618, 9.455, 10.776], ["Ir", 3.47, 3.443, 12.826], ["Al", 0.887, 3.416, 12.889], ["Ir", 1.715, 8.207, 12.826], ["Al", 4.299, 8.234, 12.889], ["Ir", 0.021, 2.214, 6.665], ["Al", 2.618, 2.026, 6.518], ["Ir", -0.021, 9.436, 6.665], ["Al", 2.567, 9.624, 6.518], ["Ir", 1.71, 1.054, 8.673], ["Al", 4.298, 0.833, 8.584], ["Ir", 3.476, 10.596, 8.673], ["Al", 0.888, 10.817, 8.585], ["Ir", 0.0, 5.825, 4.559], ["Al", 2.593, 5.825, 4.382], ["Ir", 1.747, 4.665, 14.929], ["Al", 4.344, 4.632, 15.165], ["Ir", 3.439, 6.985, 14.929], ["Al", 0.842, 7.018, 15.165], ["Ir", 3.435, 3.477, 4.663], ["Al", 0.874, 3.404, 4.558], ["Ir", 1.751, 8.173, 4.663], ["Al", 4.312, 8.246, 4.558], ["Ir", 1.727, 1.035, 12.855], ["Al", 4.32, 0.882, 12.943], ["Ir", 3.459, 10.615, 12.855], ["Al", 0.866, 10.768, 12.943], ["Ir", 3.48, -0.048, 10.769], ["Al", 0.855, -0.175, 10.758], ["Ir", 1.706, 11.698, 10.769], ["Al", 4.33, 11.825, 10.758], ["Ir", -0.024, 2.3, 14.836], ["Al", 2.601, 2.245, 14.951], ["Ir", 0.024, 9.35, 14.836], ["Al", 2.585, 9.405, 14.951]], "their_moments_muB": [0.0, 0.0, 0.0, 0.0, 0.0, 0.0, 0.03, 0.0, 0.03, 0.0, 0.04, 0.0, 0.0, 0.04, 0.03, 0.0, 0.04, 0.0, 0.04, 0.0, 0.04, 0.0, 0.04, 0.0, 0.03, 0.0, 0.03, 0.0, 0.03, 0.0, 0.03, 0.0, 0.18, 0.01, 0.03, 0.0, 0.03, 0.0, 0.09, 0.0, 0.09, 0.0, 0.18, 0.01, 0.18, 0.01, 0.09, 0.0, 0.09, 0.0, 0.09, 0.0, 0.09, 0.0]}, "notes_on_the_results": {"doubts": ["It has moments in r²SCAN, unlike the bulk in these runs. r²SCAN tends to overestimate a metal's moments, so they may be too large or spurious.", "The methods differ by over half on the largest moment, which is part of their spread.", "Its moments gain only 25 meV, on few k-points, and weren't checked on denser ones, which removed some such gains in other wires."]}, "run_times": ["r²SCAN relaxation of a bulk crystal, in VASP, 2 runs (2 atoms): 14 to 30 s each on 16 vCPUs (AMD EPYC, Intel Xeon).", "r²SCAN bands of a bulk crystal, in VASP (2 atoms): 259 s on 16 vCPUs (AMD EPYC).", "PBEsol relaxation of a bulk crystal, in VASP, 2 runs (2 atoms): 6 to 9 s each on 16 vCPUs (AMD EPYC, Intel Xeon).", "PBEsol bands of a bulk crystal, in VASP (2 atoms): 107 s on 16 vCPUs (AMD EPYC).", "RPBE relaxation of a bulk crystal, in VASP, 2 runs (2 atoms): 5 to 11 s each on 16 vCPUs (Intel Xeon).", "RPBE bands of a bulk crystal, in VASP (2 atoms): 81 s on 16 vCPUs (AMD EPYC).", "PBEsol bands with spin–orbit coupling of a bulk crystal, in VASP (2 atoms): 202 s on 16 vCPUs (Intel Xeon).", "PBEsol relaxation of a wire, in VASP, 2 runs (54 atoms): 1,020 to 2,400 s each on 32 vCPUs (AMD EPYC, Intel Xeon).", "r²SCAN relaxation of a wire, in VASP, 2 runs (54 atoms): 922 to 1,525 s each on 32 vCPUs (Intel Xeon).", "r²SCAN single point of a wire, in VASP, 3 runs (54 atoms): 1,168 to 3,791 s each on 32 vCPUs (AMD EPYC, Intel Xeon).", "r²SCAN bands of a wire, in VASP (54 atoms): 11,017 s on 32 vCPUs (Intel Xeon).", "r²SCAN single point of a bulk crystal, in VASP (2 atoms): 53 s on 16 vCPUs (AMD EPYC).", "PBEsol bands of a wire, in VASP (54 atoms): 4,252 s on 32 vCPUs (AMD EPYC).", "PBEsol single point of a wire, in VASP (54 atoms): 1,772 s on 32 vCPUs (Intel Xeon).", "PBEsol single point of a bulk crystal, in VASP (2 atoms): 33 s on 16 vCPUs (AMD EPYC).", "RPBE bands of a wire, in VASP (54 atoms): 7,603 s on 32 vCPUs (AMD EPYC).", "RPBE single point of a wire, in VASP (54 atoms): 1,151 s on 32 vCPUs (AMD EPYC).", "RPBE single point of a bulk crystal, in VASP (2 atoms): 32 s on 16 vCPUs (AMD EPYC).", "PBEsol bands with spin–orbit coupling of a wire, in VASP (54 atoms): 9,800 s on 32 vCPUs (AMD EPYC)."]}